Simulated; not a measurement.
{"formula": "Co3Sn2S2", "space_group": "R-3m", "property": "the elastic constants, and the bulk, shear and Young's moduli, in a hybrid", "method": {"name": "small strains in a hybrid, starting from the crystal as relaxed in HSEsol", "program": "dft", "run_in": "HSEsol", "in_general": "The crystal is strained slightly along each independent direction, in the hybrid that relaxed it and its own magnetic order. Each cell's atoms are relaxed on a coarse k-mesh, and r²SCAN's change of stress on a fine one corrects for that, except in a magnetic or correlated insulator, or where a strain nearly closes r²SCAN's gap. The moduli are Hill's means at 0 K. The DFT code relaxes the crystal and each strained cell's atoms, and gives the stresses. Our own scripts combine them and fit the constants.", "caveats": ["Those differ slightly, which adds to the error of any difference between the runs, and can by itself fail a check."]}, "structure": {"cell": {"a": 5.36, "c": 13.132}, "sites": [["Co", "9d", 0.5, 0, 0.5], ["Sn", "3a", 0, 0, 0], ["Sn", "3b", 0, 0, 0.5], ["S", "6c", 0, 0, 0.2844]], "relaxed_in": "HSEsol", "starting_structure": "a measured one from the Crystallography Open Database"}, "values": {"bulk_modulus_in_GPa": 100, "shear_modulus_in_GPa": 58, "Young's_modulus_in_GPa": 146}, "notes_on_the_results": {"notes": ["The DFT code strained the relaxed crystal in HSEsol. Its largest moment is 1.22 μB. Its stresses are corrected for a coarse k-mesh by runs of r²SCAN. r²SCAN has next to no gap there, so a second coarse mesh checks that correction.", "Elastic constants in GPa (atoms relaxed under strains of about 2%, x along a and y in the plane of a and b): C₁₁ = 165, C₁₂ = 67.5, C₁₃ = 53.5, C₃₃ = 227, C₄₄ = 62.5, C₁₄ = −11.3.", "A polycrystal, by Hill's mean: bulk modulus 100 GPa, shear modulus 58.2 GPa, Young's modulus 146 GPa, Poisson's ratio 0.26.", "With 216 k-points on the coarse mesh in place of 125, the bulk and shear moduli are 99.9 and 56.2 GPa, and single strains' stiffnesses move by up to 8%.", "Held at HSEsol's lattice and not its own, and with its atoms relaxed, r²SCAN gives a bulk modulus of 107 GPa and a shear modulus of 60.9 GPa."], "on_the_method": {"caveats": ["The DFT code strained the relaxed crystal in HSEsol. Its largest moment is 1.22 μB. Its stresses are corrected for a coarse k-mesh by runs of r²SCAN.", "With 216 k-points on the coarse mesh in place of 125, the bulk and shear moduli are 99.9 and 56.2 GPa, and single strains' stiffnesses move by up to 8%."]}}, "run_times": {"this_calculation": ["r²SCAN relaxation in a fixed cell for the elastic constants, 10 runs (7 atoms, 13×13×13 k-mesh, spin-polarised): from 4.0 min to 13 min (both of those: 4 steps) on 16 vCPUs, summing to 70 min.", "HSEsol relaxation in a fixed cell for the elastic constants, 5 runs (7 atoms, 5×5×5 k-mesh, spin-polarised): from 3.1 min (3 steps) to 10 min (4 steps) on 16 vCPUs, summing to 30 min.", "r²SCAN single point for the elastic constants, 18 runs (7 atoms, spin-polarised): from 18 s (5×5×5 k-mesh) to 38 s (6×6×6 k-mesh) on 4 vCPUs (Intel Xeon), summing to 9.1 min.", "r²SCAN single point for the elastic constants, 10 runs (7 atoms, 13×13×13 k-mesh, spin-polarised): 20 s to 2.3 min each on 16 vCPUs, summing to 14 min.", "HSEsol single point for the elastic constants, 4 runs (7 atoms, 6×6×6 k-mesh, spin-polarised): 4.0 to 11 min each on 16 vCPUs, summing to 30 min.", "Together these used 39 vCPU-hours."]}}